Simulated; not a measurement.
{"formula": "Rb2NaGaCl6", "space_group": "P-3m1", "property": "band gap", "method": {"name": "HSE06, without phonons or spin–orbit coupling, but for the values that name the coupling", "program": "dft"}, "caution": "The crystal's structure or ground state is in some doubt; see the notes after the results.", "values": {"band_gap_eV": 4.73, "gap_type": "direct", "valence_top_at": "Γ", "conduction_bottom_at": "Γ", "least_direct_gap_eV": 4.73, "band_gap_with_spin_orbit_eV": 4.73}, "structure": {"cell": {"a": 6.975, "c": 6.443}, "sites": [["Rb", "2d", "1/3", "2/3", 0.2921], ["Na", "1a", 0, 0, 0], ["Ga", "1b", 0, 0, 0.5], ["Cl", "6i", 0.1614, 0.8386, 0.713]], "relaxed_in": "r²SCAN+rVV10", "starting_structure": "a calculated one from the Alexandria database"}, "ground_state": {"method": "r²SCAN+rVV10", "program": "dft", "energy_above_hull_meV_per_atom": 32, "band_gap_eV": 3.83, "magnetic_order": "none"}, "notes_on_the_results": {"notes": ["Spin–orbit coupling doesn't change the gap in r²SCAN on this structure, and so is taken not to change HSE06's.", "The remaining notes are on the crystal's structure and ground state.", "Another structure of this formula, one from the Materials Project in space group Fm-3m, lies 17 meV per atom below the crystal."], "on_the_method": {"known_error": "In our tests on ten ionic halides to which it gave 4 to 6 eV, HSE06 was 1.1 to 2.6 eV narrower than the measured band gap."}}, "run_times": {"this_property": ["HSE06 single point with band energies (10 atoms, 3×3×3 k-mesh, bands at 4 k-points): 17 s on 16 vCPUs (Intel Xeon).", "r²SCAN single point, 2 runs (10 atoms): 12 s (48 k-points) and 16 s (162 k-points) on 4 vCPUs (Intel Xeon).", "r²SCAN single point with band energies, 2 runs (10 atoms, 48 k-points): 12 s (bands at 3 k-points) and 14 s (bands at 39 k-points) on 4 vCPUs (Intel Xeon).", "r²SCAN+SOC single point with band energies (10 atoms, 48 k-points, with a search for the band edges over many further k-points): 11 s on 16 vCPUs (Intel Xeon).", "Together these used 11 vCPU-minutes.", "Of these, the runs added for a study of the band edges with spin–orbit coupling (methods run: r²SCAN, r²SCAN+SOC) used 6.5 vCPU-minutes.", "A calculation may also rest on runs that weren't added for it."]}}